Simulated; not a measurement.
{"formula": "Ag3Bi4S8", "space_group": "C2/m", "property": "Bader charges", "method": {"name": "r²SCAN, with Bader's analysis of the density", "program": "our DFT code", "known_error": "In our tests on over 100 crystals, our DFT code's and VASP's mean charges of an element differed by 0.01 e in the median, and by about 0.3 e at most, in perchlorates, where our DFT code's match a calculation with all the electrons."}, "notes": ["Sites are numbered by element in the order of the structure's list, and are given only where an element's atoms differ by 0.05 e or more.", "A Bader charge is not an oxidation state: in a salt it's usually smaller, and in an alloy it also counts how the atoms share the space.", "Our own script averages the atoms' charges, and gives any maximum of the density on a bond between two like atoms of a non-metal or metalloid to those atoms.", "Electrons between the atoms, as in an electride, count as an atom's unless the density has a maximum there.", "The values leave out spin–orbit coupling."], "values": {"mean_charges_e": {"Ag": 0.51, "Bi": 1.36, "S": -0.87}, "charges_of_unlike_sites_e": {"S1": -0.87, "S2": -0.88, "S3": -0.84, "S4": -0.9}, "mean_basin_volumes_Å3": {"Ag": 18.9, "Bi": 21.2, "S": 26.0}}, "structure": {"cell": {"a": 11.002, "b": 11.197, "c": 7.849, "beta": 133.65}, "sites": [["Ag", "2a", 0, 0, 0], ["Ag", "4e", 0.25, 0.25, 0], ["Bi", "2b", 0, 0.5, 0], ["Bi", "2c", 0, 0, 0.5], ["Bi", "4f", 0.25, 0.25, 0.5], ["S", "4g", 0, 0.2477, 0], ["S", "4h", 0, 0.2501, 0.5], ["S", "4i", 0.2409, 0, 0.9935], ["S", "4i", 0.257, 0, 0.5004]], "relaxed_in": "r²SCAN", "starting_structure": "a calculated one from the Alexandria database"}, "ground_state": {"method": "r²SCAN", "program": "our DFT code", "energy_above_hull_meV_per_atom": 80, "magnetic_order": "none"}, "run_times": {"this_property": ["Our DFT code, r²SCAN single point with Bader charges (15 atoms, 300 k-points): 18 s on 16 vCPUs (AMD EPYC)."]}}